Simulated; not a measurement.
{"series": "Responses to fields and strains: AlN with 4 Zn on cation sites and 2 X on cation sites, in a cell of 48 formula units, stress-free", "what_changes": "the element X", "about": "These values are gathered from the members' own records, and the series may have further members that aren't given here. A pair of members is compared in the methods that have both. The methods disagree on it if two put it in opposite orders, each by more than any stated margin, and it's otherwise too close to tell if one is within that margin. Signs are counted likewise. A percentage is null where the mean size is within the margin. Agreement between methods doesn't show that they're right.", "quantities": [{"quantity": "the wurtzite phase's static permittivity along c", "methods_and_checks": ["DFT, for one domain at 0 K, from structures that the learned potential PET-MAD proposed. Each functional has its own relaxations. Against measurements, the static permittivity of stress-free cells in r²SCAN+rVV10 had errors of −35 to +15% (9 values) in AlN and its alloys."], "members": [{"member": "Ta", "r²SCAN+rVV10": 9.94, "r²SCAN": 9.97, "PBEsol": 10.67, "LDA": 10.4, "HSE06": 9.94}, {"member": "V", "r²SCAN+rVV10": 10.24, "r²SCAN": 10.27, "PBEsol": 11.03, "LDA": 10.73, "HSE06": 10.19}], "agreement": {"margin": 0.05, "all methods": {"on_each_member's_sign": {"agree": 2, "disagree": 0}, "on_each_pair's_order": {"agree": 1, "disagree": 0}}, "r²SCAN against r²SCAN+rVV10": {"on_each_member's_sign": {"agree": 2, "disagree": 0}, "on_each_pair's_order": {"agree": 1, "disagree": 0}, "mean_difference": 0.03, "mean_absolute_difference_as_percent_of_the_mean_size": 0.3, "mean_absolute_difference_in_changes_between_members_as_percent_of_their_mean_size": 0.0}, "PBEsol against r²SCAN+rVV10": {"on_each_member's_sign": {"agree": 2, "disagree": 0}, "on_each_pair's_order": {"agree": 1, "disagree": 0}, "mean_difference": 0.76, "mean_absolute_difference_as_percent_of_the_mean_size": 7.5, "mean_absolute_difference_in_changes_between_members_as_percent_of_their_mean_size": 20.0}, "LDA against r²SCAN+rVV10": {"on_each_member's_sign": {"agree": 2, "disagree": 0}, "on_each_pair's_order": {"agree": 1, "disagree": 0}, "mean_difference": 0.475, "mean_absolute_difference_as_percent_of_the_mean_size": 4.7, "mean_absolute_difference_in_changes_between_members_as_percent_of_their_mean_size": 10.0}, "HSE06 against r²SCAN+rVV10": {"on_each_member's_sign": {"agree": 2, "disagree": 0}, "on_each_pair's_order": {"agree": 1, "disagree": 0}, "mean_difference": -0.025, "mean_absolute_difference_as_percent_of_the_mean_size": 0.2, "mean_absolute_difference_in_changes_between_members_as_percent_of_their_mean_size": 16.7}}}, {"quantity": "the wurtzite phase's e33, in C/m²", "methods_and_checks": ["DFT, for one domain at 0 K, from structures that the learned potential PET-MAD proposed. Each functional has its own relaxations. Against measurements, the constants e of stress-free cells in r²SCAN+rVV10 had errors of −13 to +24% (14 values) in AlN and its alloys."], "members": [{"member": "Ta", "r²SCAN+rVV10": 1.58, "r²SCAN": 1.52, "PBEsol": 1.66, "LDA": 1.74, "HSE06": 1.6}, {"member": "V", "r²SCAN+rVV10": 1.41, "r²SCAN": 1.36, "PBEsol": 1.5, "LDA": 1.57, "HSE06": 1.4}], "agreement": {"margin": 0.015, "all methods": {"on_each_member's_sign": {"agree": 2, "disagree": 0}, "on_each_pair's_order": {"agree": 1, "disagree": 0}}, "r²SCAN against r²SCAN+rVV10": {"on_each_member's_sign": {"agree": 2, "disagree": 0}, "on_each_pair's_order": {"agree": 1, "disagree": 0}, "mean_difference": -0.055, "mean_absolute_difference_as_percent_of_the_mean_size": 3.7, "mean_absolute_difference_in_changes_between_members_as_percent_of_their_mean_size": 5.9}, "PBEsol against r²SCAN+rVV10": {"on_each_member's_sign": {"agree": 2, "disagree": 0}, "on_each_pair's_order": {"agree": 1, "disagree": 0}, "mean_difference": 0.085, "mean_absolute_difference_as_percent_of_the_mean_size": 5.7, "mean_absolute_difference_in_changes_between_members_as_percent_of_their_mean_size": 5.9}, "LDA against r²SCAN+rVV10": {"on_each_member's_sign": {"agree": 2, "disagree": 0}, "on_each_pair's_order": {"agree": 1, "disagree": 0}, "mean_difference": 0.16, "mean_absolute_difference_as_percent_of_the_mean_size": 10.7, "mean_absolute_difference_in_changes_between_members_as_percent_of_their_mean_size": 0.0}, "HSE06 against r²SCAN+rVV10": {"on_each_member's_sign": {"agree": 2, "disagree": 0}, "on_each_pair's_order": {"agree": 1, "disagree": 0}, "mean_difference": 0.005, "mean_absolute_difference_as_percent_of_the_mean_size": 1.0, "mean_absolute_difference_in_changes_between_members_as_percent_of_their_mean_size": 17.6}}}, {"quantity": "the wurtzite phase's d33 with its plane clamped, in pm/V", "methods_and_checks": ["DFT, for one domain at 0 K, from structures that the learned potential PET-MAD proposed. Each functional has its own relaxations. Against measurements, the constants d of stress-free cells in r²SCAN+rVV10 had errors of −22 to +28% (9 values) in AlN and its alloys."], "members": [{"member": "Ta", "r²SCAN+rVV10": 4.56, "r²SCAN": 4.39, "PBEsol": 5.19, "LDA": 5.22, "HSE06": 4.67}, {"member": "V", "r²SCAN+rVV10": 3.93, "r²SCAN": 3.8, "PBEsol": 4.52, "LDA": 4.51, "HSE06": 3.93}], "agreement": {"margin": 0.05, "all methods": {"on_each_member's_sign": {"agree": 2, "disagree": 0}, "on_each_pair's_order": {"agree": 1, "disagree": 0}}, "r²SCAN against r²SCAN+rVV10": {"on_each_member's_sign": {"agree": 2, "disagree": 0}, "on_each_pair's_order": {"agree": 1, "disagree": 0}, "mean_difference": -0.15, "mean_absolute_difference_as_percent_of_the_mean_size": 3.5, "mean_absolute_difference_in_changes_between_members_as_percent_of_their_mean_size": 6.3}, "PBEsol against r²SCAN+rVV10": {"on_each_member's_sign": {"agree": 2, "disagree": 0}, "on_each_pair's_order": {"agree": 1, "disagree": 0}, "mean_difference": 0.61, "mean_absolute_difference_as_percent_of_the_mean_size": 14.4, "mean_absolute_difference_in_changes_between_members_as_percent_of_their_mean_size": 6.3}, "LDA against r²SCAN+rVV10": {"on_each_member's_sign": {"agree": 2, "disagree": 0}, "on_each_pair's_order": {"agree": 1, "disagree": 0}, "mean_difference": 0.62, "mean_absolute_difference_as_percent_of_the_mean_size": 14.6, "mean_absolute_difference_in_changes_between_members_as_percent_of_their_mean_size": 12.7}, "HSE06 against r²SCAN+rVV10": {"on_each_member's_sign": {"agree": 2, "disagree": 0}, "on_each_pair's_order": {"agree": 1, "disagree": 0}, "mean_difference": 0.055, "mean_absolute_difference_as_percent_of_the_mean_size": 1.3, "mean_absolute_difference_in_changes_between_members_as_percent_of_their_mean_size": 17.5}}}, {"quantity": "the wurtzite phase's thickness coupling kt², in %", "methods_and_checks": ["DFT, for one domain at 0 K, from structures that the learned potential PET-MAD proposed. Each functional has its own relaxations. Against measurements, the coupling of stress-free cells in r²SCAN+rVV10 had errors of −4 to +94% (7 values) in AlN and its alloys."], "members": [{"member": "Ta", "r²SCAN+rVV10": 7.6, "r²SCAN": 7.0, "PBEsol": 8.4, "LDA": 9.0, "HSE06": 7.8}, {"member": "V", "r²SCAN+rVV10": 5.8, "r²SCAN": 5.4, "PBEsol": 6.5, "LDA": 6.9, "HSE06": 5.8}], "agreement": {"margin": 0.15, "all methods": {"on_each_member's_sign": {"agree": 2, "disagree": 0}, "on_each_pair's_order": {"agree": 1, "disagree": 0}}, "r²SCAN against r²SCAN+rVV10": {"on_each_member's_sign": {"agree": 2, "disagree": 0}, "on_each_pair's_order": {"agree": 1, "disagree": 0}, "mean_difference": -0.5, "mean_absolute_difference_as_percent_of_the_mean_size": 7.5, "mean_absolute_difference_in_changes_between_members_as_percent_of_their_mean_size": 11.1}, "PBEsol against r²SCAN+rVV10": {"on_each_member's_sign": {"agree": 2, "disagree": 0}, "on_each_pair's_order": {"agree": 1, "disagree": 0}, "mean_difference": 0.75, "mean_absolute_difference_as_percent_of_the_mean_size": 11.2, "mean_absolute_difference_in_changes_between_members_as_percent_of_their_mean_size": 5.6}, "LDA against r²SCAN+rVV10": {"on_each_member's_sign": {"agree": 2, "disagree": 0}, "on_each_pair's_order": {"agree": 1, "disagree": 0}, "mean_difference": 1.25, "mean_absolute_difference_as_percent_of_the_mean_size": 18.7, "mean_absolute_difference_in_changes_between_members_as_percent_of_their_mean_size": 16.7}, "HSE06 against r²SCAN+rVV10": {"on_each_member's_sign": {"agree": 2, "disagree": 0}, "on_each_pair's_order": {"agree": 1, "disagree": 0}, "mean_difference": 0.1, "mean_absolute_difference_as_percent_of_the_mean_size": 1.5, "mean_absolute_difference_in_changes_between_members_as_percent_of_their_mean_size": 11.1}}}, {"quantity": "the wurtzite phase's C33, in GPa", "methods_and_checks": ["DFT, for one domain at 0 K, from structures that the learned potential PET-MAD proposed. Each functional has its own relaxations. Against measurements, the stiffness of stress-free cells in r²SCAN+rVV10 had errors of −16 to +14% (19 values) in AlN and its alloys."], "members": [{"member": "Ta", "r²SCAN+rVV10": 347.0, "r²SCAN": 347.0, "PBEsol": 319.0, "LDA": 334.0, "HSE06": 342.0}, {"member": "V", "r²SCAN+rVV10": 360.0, "r²SCAN": 359.0, "PBEsol": 331.0, "LDA": 348.0, "HSE06": 356.0}], "agreement": {"margin": 1.5, "all methods": {"on_each_member's_sign": {"agree": 2, "disagree": 0}, "on_each_pair's_order": {"agree": 1, "disagree": 0}}, "r²SCAN against r²SCAN+rVV10": {"on_each_member's_sign": {"agree": 2, "disagree": 0}, "on_each_pair's_order": {"agree": 1, "disagree": 0}, "mean_difference": -0.5, "mean_absolute_difference_as_percent_of_the_mean_size": 0.1, "mean_absolute_difference_in_changes_between_members_as_percent_of_their_mean_size": 7.7}, "PBEsol against r²SCAN+rVV10": {"on_each_member's_sign": {"agree": 2, "disagree": 0}, "on_each_pair's_order": {"agree": 1, "disagree": 0}, "mean_difference": -28.5, "mean_absolute_difference_as_percent_of_the_mean_size": 8.1, "mean_absolute_difference_in_changes_between_members_as_percent_of_their_mean_size": 7.7}, "LDA against r²SCAN+rVV10": {"on_each_member's_sign": {"agree": 2, "disagree": 0}, "on_each_pair's_order": {"agree": 1, "disagree": 0}, "mean_difference": -12.5, "mean_absolute_difference_as_percent_of_the_mean_size": 3.5, "mean_absolute_difference_in_changes_between_members_as_percent_of_their_mean_size": 7.7}, "HSE06 against r²SCAN+rVV10": {"on_each_member's_sign": {"agree": 2, "disagree": 0}, "on_each_pair's_order": {"agree": 1, "disagree": 0}, "mean_difference": -4.5, "mean_absolute_difference_as_percent_of_the_mean_size": 1.3, "mean_absolute_difference_in_changes_between_members_as_percent_of_their_mean_size": 7.7}}}]}